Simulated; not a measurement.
{"formula": "Ca2ScPt7Si3", "space_group": "I-4m2", "property": "optical response and colour of a metal", "method": {"name": "r²SCAN", "program": "dft", "known_error": "In our tests on 21 metals, its reflectance near 633 nm missed the measured one by 4 percentage points in the median, but by 19 to 28 in copper, TiN and AuAl₂, and in an earlier test by 38 in VN."}, "notes": ["The spectrum is that of independent particles, without local fields or spin–orbit coupling. The free electrons' damping isn't calculated, but taken as 0.1 eV. The transitions between bands are smeared by 0.1 eV, and their lifetimes, which would smooth peaks and dips, are left out.", "A reflectance is a flat surface's at normal incidence, and the colour is that of its mirror reflection in daylight. They and ε are means over polarisations. The film is free-standing and has that mean ε, and the sunlight is AM1.5G. The sphere is far smaller than the wavelength, and a value for a range is a mean over photon energy.", "The lowest plasmon is taken as the first energy at which ε₁ rises through zero with an ε₂ under 2, or under 5 if that zero is sharp. The strongest peak of energy loss can lie far higher. Over 8 eV ε₁ often grazes zero, so the plasmon can be many eV wide, and another zero could have counted. Its energy hasn't been tested against measurement."], "values": {"unscreened_plasma_energy_of_free_electrons_eV": 3.02, "least_unscreened_plasma_energy_over_polarisations_eV": 1.62, "polarisation_of_plasmon_and_onset": "across c", "lowest_plasmon_eV": 13.96, "interband_onset_eV": null, "reflectance_percent": {"450 nm": 52, "550 nm": 56, "633 nm": 57, "650 nm": 57}, "permittivity_at_633_nm": {"ε1": -0.48, "ε2": 24}, "interband_ε2": {"0.5 eV": 45, "0.75 eV": 41, "1 eV": 37, "1.25 eV": 34, "1.5 eV": 29, "2 eV": 23, "3 eV": 13, "5 eV": 7.8}, "plasmonic_quality_−ε1/ε2_at_633_nm": 0.02, "colour_CIELAB": {"L*": 80, "a*": -1, "b*": 4, "C*": 4}, "sunlight_absorbed_by_an_opaque_piece_percent": 42, "daylight_through_a_10_nm_film_percent": 21, "width_of_hyperbolic_range_eV": 0.0, "absorption_of_a_small_sphere_in_water_um2_per_um3": {"400 to 700 nm": 15, "700 to 1350 nm": 4.3}, "mean_interband_ε2_from_800_to_2500_nm": 37}, "structure": {"cell": {"a": 4.048, "c": 27.673}, "sites": [["Ca", "4e", 0, 0, 0.1646], ["Sc", "2a", 0, 0, 0], ["Pt", "2b", 0, 0, 0.5], ["Pt", "4e", 0, 0, 0.2934], ["Pt", "4f", 0, 0.5, 0.0729], ["Pt", "4f", 0, 0.5, 0.5731], ["Si", "2c", 0, 0.5, 0.25], ["Si", "4e", 0, 0, 0.3793]], "relaxed_in": "r²SCAN", "starting_structure": "a guess, made by putting other elements into another crystal's structure, and relaxing or resizing it with learned potentials"}, "ground_state": {"method": "r²SCAN", "program": "dft", "energy_above_hull_meV_per_atom": 0, "magnetic_order": "none"}, "notes_on_the_results": {"notes": ["The free electrons' plasma energy is 3.02 eV (3.5 across c and 1.6 along c). The plasmon is given for light polarised across c, where the crystal conducts best. That polarisation's ε₁ first rises through zero at 0.77 eV, but with an ε₂ of 44 that is too damped to count as a plasmon. The lowest zero that is sharp, or has little loss, is the plasmon at 13.96 eV.", "For light polarised across c, the ε₂ of the transitions between bands is already over 1 at 0.3 eV, the lowest energy that is looked at, so no onset is given. A clear window, in which it stays under 1 just above the plasmon, is looked for only where the plasmon lies under 5 eV.", "At 633 nm, by axis, ε is −3.4 + 25i across c and 5.3 + 22i along c. Depending on the polarisation, it reflects 60% across c and 52% along c, a contrast of 7 points by the unrounded values.", "The absorption of a small sphere of it in water has no strong, clear peak between 0.5 and 5 eV, but rises to 60 μm² per μm³ by 5 eV. The sphere's plasmon needs ε₁ near −3.5 and a small ε₂.", "From 4.37 eV to 4.96 eV, ε₁ is negative for one polarisation and positive for another, and that is the widest of several such stretches. But to count as hyperbolic it has to be larger in size than ε₂ in both, and no such range is 0.05 eV wide. Within that stretch it comes nearest at 4.52 eV, where ε is −1.7 + 7.7i across c and 1.0 + 8.0i along c."]}, "run_times": {"this_property": ["r²SCAN single point with independent-particle optics (13 atoms, 256 k-points, 128-point k-mesh for the optics, 204 bands, k·p interpolation between the k-points): 2.9 min on 4 vCPUs (AMD EPYC)."]}}